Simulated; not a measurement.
{"formula": "As16Te3", "space_group": "R-3m", "property": "optical response and colour of a metal", "method": {"name": "r²SCAN+rVV10", "program": "dft", "known_error": "In our tests on 21 metals, its reflectance near 633 nm missed the measured one by 4 percentage points in the median, but by 19 to 28 in copper, TiN and AuAl₂, and in an earlier test by 38 in VN."}, "notes": ["The spectrum is that of independent particles, without local fields or spin–orbit coupling. The free electrons' damping isn't calculated, but taken as 0.1 eV. The transitions between bands are smeared by 0.1 eV, and their lifetimes, which would smooth peaks and dips, are left out.", "A reflectance is a flat surface's at normal incidence, and the colour is that of its mirror reflection in daylight. They and ε are means over polarisations. The film is free-standing and has that mean ε, and the sunlight is AM1.5G. The sphere is far smaller than the wavelength, and a value for a range is a mean over photon energy.", "Local fields would change ε most for light polarised perpendicular to its layers.", "The lowest plasmon is taken as the first energy at which ε₁ rises through zero with an ε₂ under 2, or under 5 if that zero is sharp. The strongest peak of energy loss can lie far higher. Over 8 eV ε₁ often grazes zero, so the plasmon can be many eV wide, and another zero could have counted. Its energy hasn't been tested against measurement."], "structure": {"cell": {"a": 3.826, "c": 105.458}, "sites": [["As", "6c", 0, 0, 0.0619], ["As", "6c", 0, 0, 0.1067], ["As", "6c", 0, 0, 0.1607], ["As", "6c", 0, 0, 0.2055], ["As", "6c", 0, 0, 0.2594], ["As", "6c", 0, 0, 0.315], ["As", "6c", 0, 0, 0.4282], ["As", "6c", 0, 0, 0.473], ["Te", "3a", 0, 0, 0], ["Te", "6c", 0, 0, 0.3675]], "relaxed_in": "r²SCAN+rVV10", "starting_structure": "a guess, made by putting other elements into another crystal's structure, and relaxing or resizing it with learned potentials"}, "values": {"unscreened_plasma_energy_of_free_electrons_eV": 1.59, "least_unscreened_plasma_energy_over_polarisations_eV": 1.0, "polarisation_of_plasmon_and_onset": "across c", "lowest_plasmon_eV": 18.67, "interband_onset_eV": null, "reflectance_percent": {"450 nm": 65, "550 nm": 61, "633 nm": 60, "650 nm": 60}, "permittivity_at_633_nm": {"ε1": 7.8, "ε2": 35}, "interband_ε2": {"0.5 eV": 47, "0.75 eV": 40, "1 eV": 36, "1.25 eV": 44, "1.5 eV": 32, "2 eV": 34, "3 eV": 25, "5 eV": 6.9}, "colour_CIELAB": {"L*": 82, "a*": 1, "b*": -4, "C*": 4}, "sunlight_absorbed_by_an_opaque_piece_percent": 39, "daylight_through_a_10_nm_film_percent": 12, "width_of_hyperbolic_range_eV": 0.0, "absorption_of_a_small_sphere_in_water_um2_per_um3": {"400 to 700 nm": 7.5, "700 to 1350 nm": 2.7}, "mean_interband_ε2_from_800_to_2500_nm": 39}, "ground_state": {"method": "r²SCAN+rVV10", "program": "dft", "energy_above_hull_meV_per_atom": 31, "magnetic_order": "none"}, "notes_on_the_results": {"notes": ["The free electrons' plasma energy is 1.59 eV (1.8 across c and 1.0 along c). The plasmon is given for light polarised across c, where the crystal conducts best. That polarisation's ε₁ first rises through zero at 0.14 eV, but with an ε₂ of 118 that is too damped to count as a plasmon. The lowest zero that is sharp, or has little loss, is the plasmon at 18.67 eV.", "For light polarised across c, the ε₂ of the transitions between bands is already over 1 at 0.3 eV, the lowest energy that is looked at, so no onset is given. A clear window, in which it stays under 1 just above the plasmon, is looked for only where the plasmon lies under 5 eV.", "At 633 nm, depending on the polarisation, it reflects 63% across c and 55% along c, a contrast of 8 points.", "The absorption of a small sphere of it in water has no strong, clear peak between 0.5 and 5 eV, but rises to 75 μm² per μm³ by 5 eV. The sphere's plasmon needs ε₁ near −3.5 and a small ε₂.", "From 2.21 eV to 2.76 eV, ε₁ is negative for one polarisation and positive for another. But to count as hyperbolic it has to be larger in size than ε₂ in both, and no such range is 0.05 eV wide. Within that stretch it comes nearest at 2.60 eV, where ε is −6.6 + 30i across c and 10 + 44i along c."]}, "run_times": {"this_property": ["r²SCAN+rVV10 single point with independent-particle optics (19 atoms, 121 k-points, 269 bands, k·p interpolation between the k-points): 62 s on 16 vCPUs (AMD EPYC)."]}}